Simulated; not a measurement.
{"formula": "Zr5Mn4Ga", "space_group": "Pmmm", "property": "electric field gradients and quadrupole couplings", "method": {"name": "r²SCAN", "program": "dft", "known_error": "In our tests on 74 crystals, none a known magnet or with a U, 83 quadrupole couplings lay typically 10% from the measured ones, but small ones can be far off, and in four salts with nearly degenerate d orbitals Fe's Mössbauer splittings were mostly 1.6 to 3 times too large."}, "notes": ["The gradients are for atoms at rest. Vzz is the tensor's principal value of largest size. A coupling is the size of eQVzz/h, for the isotope's tabulated quadrupole moment Q (Stone, IAEA, INDC(NDS)-0833, 2021). A site's number counts its element's sites in the structure's order.", "The gradients are those of the magnetic state, whose order, uneven filling of the orbitals or slight distortion can give a site a gradient or an asymmetry that the structure's symmetry forbids. Where it makes a site's atoms differ, the largest is given. An NQR line leaves out the hyperfine field of that order, which would split it.", "The remaining notes are on the crystal's structure and ground state.", "r²SCAN can give a metal moments that are too large, or that the real one lacks, and can choose the wrong order.", "r²SCAN's large moments on Mn made several metals' volumes over 5% too large in our tests."], "caution": "Some of these results are doubtful; see the notes after them.", "structure": {"cell": {"a": 3.087, "b": 4.009, "c": 15.197}, "sites": [["Zr", "1a", 0, 0, 0], ["Zr", "2q", 0, 0, 0.1997], ["Zr", "2q", 0, 0, 0.4008], ["Mn", "2t", 0.5, 0.5, 0.1006], ["Mn", "2t", 0.5, 0.5, 0.2953], ["Ga", "1h", 0.5, 0.5, 0.5]], "relaxed_in": "r²SCAN", "starting_structure": "a guess, made by putting other elements into a known structure and scaling its cell"}, "values": {"sites": {"Zr1": {"Vzz_1e21_V_per_m2": -2.96, "asymmetry": 0.92, "isotope": "91Zr", "quadrupole_coupling_size_MHz": 12.6, "highest_NQR_line_MHz": 3.38}, "Zr2": {"Vzz_1e21_V_per_m2": 3.69, "asymmetry": 0.49, "isotope": "91Zr", "quadrupole_coupling_size_MHz": 15.7, "highest_NQR_line_MHz": 4.51}, "Zr3": {"Vzz_1e21_V_per_m2": -0.29, "asymmetry": 0.07, "isotope": "91Zr", "quadrupole_coupling_size_MHz": 1.25, "highest_NQR_line_MHz": 0.374}, "Mn1": {"Vzz_1e21_V_per_m2": -0.81, "asymmetry": 0.71, "isotope": "55Mn", "quadrupole_coupling_size_MHz": 6.49, "highest_NQR_line_MHz": 1.8}, "Mn2": {"Vzz_1e21_V_per_m2": -1.6, "asymmetry": 0.54, "isotope": "55Mn", "quadrupole_coupling_size_MHz": 12.8, "highest_NQR_line_MHz": 3.64}, "Ga": {"Vzz_1e21_V_per_m2": -7.15, "asymmetry": 0.63, "Vzz_axis": "along b", "isotope": "69Ga", "quadrupole_coupling_size_MHz": 29.5, "highest_NQR_line_MHz": 15.7}}}, "ground_state": {"method": "r²SCAN", "program": "dft", "energy_above_hull_meV_per_atom": 132, "magnetic_order": "antiferromagnetic"}, "notes_on_the_results": {"notes": ["By Löwdin's projections, Ga's p orbital along the axis of Vzz holds 0.94 electrons, and the two across it 0.83 each on average. These counts move charge from anions to cations, so they compare only between sites with like neighbours, and to about 0.03 electron. In our tests an imbalance of under 0.2 electron followed the gradient poorly.", "At Zr1, Zr2, Zr3, Mn1 and Mn2, a coarser mesh of k-points may change the gradient by up to a quarter, or by 0.04 × 10²¹ V/m² where it is small.", "Where the asymmetry is near 1, Vzz's sign and axis say little.", "The remaining notes are on the crystal's structure and ground state.", "The crystal's relaxation began in space group P4/mmm with 10 atoms in the primitive cell, and didn't keep that symmetry.", "Against the structure on which the magnetic orders were first compared, the lowest one's relaxation strains the crystal by up to 14.8%."]}, "run_times": {"this_property": ["r²SCAN single point with electric field gradients, 2 runs (20 atoms, spin-polarised): 81 s (240 k-points) and 1.9 min (624 k-points) on 16 vCPUs (AMD EPYC).", "r²SCAN single point (20 atoms, 240 k-points, spin-polarised): 2.0 min on 16 vCPUs (AMD EPYC).", "Together these used 83 vCPU-minutes."]}}